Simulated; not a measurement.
{"formula": "PdSe", "space_group": "P4_2/mbc", "property": "point defect", "of": {"defect": "P on Se's site", "site": ["Se", "8g", 0.4036, 0.9036, 0.25]}, "method": {"name": "DD-RSH-CAM supercell at one k-point, with the atoms held where r²SCAN left them after a search in PBEsol, and corrected for its size", "program": "VASP 6.6.1, with our DFT code for the band gap and the permittivities, and pydefect 0.10.1 for the correction", "known_error": "Four deep acceptors' levels were 0.4 to 1.2 eV deeper than measured."}, "notes": ["VASP then ran DD-RSH-CAM on three of the defect's structures and on the perfect cell, with the atoms held. Those are the states that were stable in r²SCAN or might become so, and the hybrid hasn't tested any other charge. The valence-band top is the perfect cell's highest level, moved by r²SCAN's step from its k-point to the true top, and the gap of 0.8 eV is DD-RSH-CAM's by our DFT code. DD-RSH-CAM's share of exact exchange falls from 100% at short range to 4% at long range, which is the inverse of the crystal's electronic permittivity, and is half way between at 0.4 Å. Where a band edge is made of d levels whose shell isn't full, DD-RSH-CAM's gap can be far too wide: by 1 to 3 eV in the monoxides from MnO to NiO (Liu et al., 2020, J. Phys.: Condens. Matter 32, 015502). In our tests it is 0.7 eV too wide in TiO₂, whose shell is empty, and in LiCoO₂, whose cobalt has no moment, it is 6.5 eV where HSE06 gives 4.2.", "Only the nearest neighbours are listed, so longer bonds may be left out."], "caution": "Some of these results are doubtful; see the notes after them.", "structure": {"cell": {"a": 11.688, "c": 7.057}, "sites": [["Pd", "8g", 0.1128, 0.6128, 0.25], ["Pd", "8h", 0.0448, 0.1303, 0], ["Pd", "8h", 0.2314, 0.3578, 0], ["Se", "8g", 0.4036, 0.9036, 0.25], ["Se", "16i", 0.1103, 0.823, 0.2245]], "relaxed_in": "r²SCAN", "starting_structure": "a measured one from the Crystallography Open Database"}, "values": {"host_band_gap_eV": 0.84, "stable_charges": [0, -1], "further_charges_may_be_stable": true, "transition_levels": [{"charges": "0/-1", "above_valence_band_eV": null, "below_conduction_band_eV": null}]}, "ground_state": {"method": "r²SCAN", "program": "our DFT code", "energy_above_hull_meV_per_atom": 0, "magnetic_order": "none"}, "notes_on_the_results": {"notes": ["Those differ slightly, which adds to the error of any difference between the runs, and can by itself fail a check.", "Charges from +1 to −1 were calculated, in a supercell of 96 atoms whose images lie 13.7 Å apart. There, at one mean-value k-point, away from Γ, VASP relaxed ten defect structures with PBEsol, and then, with r²SCAN, the best at each charge that the defect held. A relaxation stops, often at its first step in the second functional, once it is predicted to gain under 4 meV more in the first or 8 meV in the second, and that gain is counted. One that runs out of steps may have up to 50 meV left. The size correction (after Kumagai and Oba) uses a static permittivity of 20 to 21 by axis, from our DFT code's perturbation theory with r²SCAN. That functional gives this crystal a direct gap of only 0.50 eV, so the permittivity is a rough one, from a coarse k-mesh that avoids the points of high symmetry. Of two sites it is on the one that is lowest at a charge of −1, by 0.09 eV in PBEsol. Its other charges were started only there, and on another site its levels may differ.", "A carrier that is widely spread in r²SCAN isn't shown to be localised in the hybrid. In so small a cell its exchange with itself and the size correction then make its level too deep, so that isn't settled. In our tests such acceptors came out 0.15 to 0.35 eV deeper than measured.", "A charge of +1 isn't counted, since its last carriers may belong to the host, and stay near the defect only in so small a cell. But it may be a real state of the defect.", "As the Fermi level rises through the gap, the defect's charge seems to go from +1 to 0, then −1. (+1/0) isn't settled, and came out 0.13 eV above the valence-band top and 0.71 eV below the conduction-band bottom. (0/−1) isn't settled, and came out 0.30 eV above the valence-band top and 0.54 eV below the conduction-band bottom.", "Counting from the valence-band top, the study from r²SCAN's energies, in HSE06's gap of 0.9 eV, has (0/−1) at 0.13 eV. That puts (0/−1) 0.78 eV below HSE06's conduction-band bottom. Not all of that study's levels are settled.", "At a charge of −1, it has 4 Pd at 2.31 Å, where Se had 4 Pd at 2.43 to 2.45 Å. At a charge of 0, with one unpaired electron and 60% of the atoms' spin on two Pd, one P and two Se, it has 4 Pd at 2.27 to 2.35 Å, where Se had 4 Pd at 2.43 to 2.45 Å. At a charge of +1, it has 4 Pd at 2.23 to 2.37 Å, where Se had 4 Pd at 2.43 to 2.45 Å.", "This method has missed carriers that trap themselves on low-spin Co in its oxides, so it may miss one on Pd here, and a level near a band edge may in truth be deeper. Not every starting structure settled in the search for a distortion that traps a hole at a charge of −1, so a lower state at a charge of 0 may have been missed.", "Another form of this crystal is 1 meV per atom lower, so this one may be unstable to a distortion that this supercell can't hold.", "The remaining notes are on the crystal's structure and ground state.", "In r²SCAN, a gap as narrow as this crystal's is often half the real one, or less."]}, "run_times": {"this_property": ["Our DFT code, r²SCAN DFPT permittivity and Born charges with their ground state (48 atoms, 54 k-points, further k-points of its own for the field's response): 10 min on 16 vCPUs (AMD EPYC).", "Our DFT code, RPA@r²SCAN dielectric matrix at one q-point with its ground state (48 atoms, 2 k-points, 4,021 empty bands, 100 eV screening cutoff): 12 min on 16 vCPUs (AMD EPYC).", "Our DFT code, DD-RSH-CAM single point, 2 runs (48 atoms, 4 k-points): 5.1 min each on 32 vCPUs (AMD EPYC).", "Our DFT code, DD-RSH-CAM's screened stand-in single point with band energies (48 atoms, 4 k-points, bands at 6 k-points): 12 min on 32 vCPUs (AMD EPYC).", "Our DFT code, r²SCAN single point (48 atoms, 12 k-points): 3.4 min on 4 vCPUs (AMD EPYC 7R43).", "Our DFT code, HSE06 single point with band energies (48 atoms, 4 k-points, bands at 6 k-points): 9.0 min on 32 vCPUs (AMD EPYC).", "Our DFT code, HSE06 single point (48 atoms, 4 k-points): 3.1 min on 32 vCPUs (AMD EPYC).", "Our DFT code, r²SCAN single point with band energies (48 atoms, 36 k-points, bands at 4 k-points): 2.7 min on 4 vCPUs (Intel Xeon Platinum 8259CL).", "Our DFT code, r²SCAN DFPT permittivity and Born charges with their ground state (48 atoms, 8 k-points): 33 min on 16 vCPUs (AMD EPYC).", "Our DFT code, r²SCAN DFPT Γ-point phonons with their ground state (48 atoms, 8 k-points): 13 min on one H100 GPU.", "pydefect, finite-size charge corrections, 11 runs: 2 to 3 s each on 4 vCPUs (AMD EPYC), summing to 24 s.", "Its runs, timed or not, include those on the perfect crystal, and the semilocal search for the defect's structures."]}}